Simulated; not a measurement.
{"material": "amorphous Hf₅₉Sr₂₄Si₁₀Zr₇ oxide", "family": "amorphous high-κ oxides", "design": {"base": "Hf", "second": "Si", "second_percent": 10, "third": "Sr", "third_percent": 24, "fourth": "Zr", "fourth_percent": 7, "nitrogen": 0}, "nominal_atomic_percent": {"Hf": 21.38, "O": 63.77, "Si": 3.62, "Sr": 8.7, "Zr": 2.54}, "method": "The learned potential PET-MAD-S 1.6 cooled 6 melts of about 101 atoms (starting temperature 4400 to 4500 K) at 97 to 99 K/ps, with its pressure corrected to DFT's, to 45% of their starting temperature, and then to 300 K in a few ps. r²SCAN+rVV10 then relaxed each glass's atoms and volume at 0 K. Springs kept the hot anions from pairing. So fast a quench leaves more disorder than a real glass has, and the composition may really crystallise or unmix. VASP then calculated the cells in r²SCAN+rVV10 at one k-point, without spin. A cell counts as relaxed if no force is over 0.15 eV/Å. A learned potential proposes how the ions follow a strain or a field, and directions in which it slides are pinned. That can leave one cell's modulus a fifth too high. The moduli are Voigt's averages, an upper bound. Neighbours are counted within 1.32 times the cation's usual distance to its three nearest anions, and their means are over the cations. The mean bond length averages each kind of bond's median. The formation energy is from the elements' crystals and molecules, whose runs had their own cutoff and k-meshes, with no correction. The electrons' responses are plain r²SCAN's. The spectrum is of independent electrons on a finer mesh, with the empty bands raised by HSE06's shift. Tauc's line is fitted where α is 30,000 to 200,000 per cm, and no gap is given where it ends well below the cells' lowest transitions. The index is at 633 nm, from ε∞ in a finite field, with that spectrum's dispersion.", "check_against_measurements": {"summary": "Against measurements on dense films and bulk glasses of oxides and oxynitrides, this method's mean error, and its root-mean-square error in a change, were: density 1% low and 5% (45 cases); Young's modulus 18% low and 21% (29 cases); index 1% high and 3% (34 cases); dielectric constant κ 3% low and 37% (76 cases); Tauc gap 13% low and 23% (31 cases, and 1 with no value). Over amorphous materials of all sorts, they were 1% high and 2% for 50 bond lengths, and 1% high and 13% for 53 coordination numbers. No formation energy or thermal conductivity was compared.", "properties": {"density": {"bar": "met", "least_change_taken_as_resolved": "12%"}, "Young's modulus": {"bar": "missed, with an error in a change of 21% (23% among films), against a bar of 11% and 64% for predicting no change", "least_change_taken_as_resolved": "26%"}, "refractive index": {"bar": "missed, with an error in a change of 4.1% among films, against a bar of 3.5% and 19% for predicting no change", "least_change_taken_as_resolved": "7%"}, "dielectric constant κ": {"bar": "missed, with an error in a change of 37% (45% among films), against a bar of 15% and 90% for predicting no change", "least_change_taken_as_resolved": "57%"}, "Tauc gap": {"bar": "missed, with an error in a change of 23%, against a bar of 9% and 39% for predicting no change", "least_change_taken_as_resolved": "26%"}, "mean bond length": {"bar": "missed, with an error in a change of 2.7% among films, against a bar of 2% and 22% for predicting no change", "least_change_taken_as_resolved": "4%"}, "mean coordination number": {"bar": "missed, with an error in a change of 13% (15% among films), against a bar of 10% and 69% for predicting no change", "least_change_taken_as_resolved": "17%"}}}, "density_g_per_cm3": {"mean": 7.053, "standard_error": 0.09, "cells": 6}, "youngs_modulus_gpa": {"mean": 95.183, "standard_error": 6.312, "cells": 6}, "refractive_index": {"mean": 1.933, "standard_error": 0.005, "cells": 4}, "static_dielectric_constant": {"mean": 15.018, "standard_error": 0.532, "cells": 4}, "tauc_gap_ev": {"mean": 5.495, "standard_error": 0.063, "cells": 4}, "mean_coordination": {"mean": 6.05, "standard_error": 0.049, "cells": 6}, "mean_bond_length_angstrom": {"mean": 2.201, "standard_error": 0.009, "cells": 6}, "formation_energy_ev_per_atom": {"mean": -3.57, "standard_error": 0.008, "cells": 6}, "reuss_lower_bound_on_youngs_modulus_gpa": 74.936, "neighbours": {"Hf": {"O": {"number": 6.0, "median_distance_angstrom": 2.085}}, "O": {"Hf": {"number": 2.016, "median_distance_angstrom": 2.085}, "Si": {"number": 0.227, "median_distance_angstrom": 1.636}, "Sr": {"number": 0.964, "median_distance_angstrom": 2.596}, "Zr": {"number": 0.233, "median_distance_angstrom": 2.116}}, "Si": {"O": {"number": 4.0, "median_distance_angstrom": 1.636}}, "Sr": {"O": {"number": 7.038, "median_distance_angstrom": 2.596}}, "Zr": {"O": {"number": 6.0, "median_distance_angstrom": 2.116}}}, "spectrum": {"note": "Near and below the gap it includes the defect states that so fast a quench leaves.", "photon_energy_ev": [4.5, 5.0, 5.5, 6.0, 6.5, 7.0, 7.5, 8.0, 8.5], "epsilon_2": [0.0, 0.003, 0.051, 0.308, 1.043, 2.185, 3.391, 4.211, 4.523]}, "notes_on_the_results": {"remarks": ["HSE06's highest filled and lowest empty levels at Γ, which may be a defect's, lie 4.96, 5.40, 5.34, 4.90 eV apart in the cells. It puts the six levels on each side of the gap 1.10 eV further apart, on average, than r²SCAN does.", "Tauc's line is fitted to the cells' mean r²SCAN spectrum of independent electrons, raised by that much, where α is 30,000 to 200,000 cm⁻¹. α first reaches 10,000 cm⁻¹ at 5.65 eV and 100,000 cm⁻¹ at 6.35 eV.", "The cells' own indices are 1.943, 1.937, 1.918, 1.933, and those cells' mean density is 7.067 g/cm³."]}, "run_times": ["melt and quench on the learned potential PET-MAD-S 1.6 (with VASP's single points, to correct its pressure), 6 runs (99 to 102 atoms): 9,502 to 14,158 s each on 4 vCPUs (AMD EPYC).", "r²SCAN+rVV10 relaxation in VASP, 6 runs (99 to 102 atoms): 483 to 1,127 s each on 16 vCPUs (AMD EPYC, Intel Xeon).", "r²SCAN response to a field in VASP, 4 runs (99 to 102 atoms): 1,187 to 2,772 s each on 16 vCPUs (AMD EPYC, Intel Xeon).", "r²SCAN+rVV10 force constants in VASP, 4 runs (99 to 102 atoms): 537 to 1,228 s each on 16 vCPUs (AMD EPYC, Intel Xeon).", "r²SCAN+rVV10 elastic constants in VASP, 6 runs (99 to 102 atoms): 1,056 to 2,121 s each on 16 vCPUs (AMD EPYC, Intel Xeon).", "HSE06 levels in VASP, 4 runs (99 to 102 atoms): 296 to 408 s each on 16 vCPUs (AMD EPYC, Intel Xeon).", "r²SCAN optical spectrum in VASP, 4 runs (99 to 102 atoms): 547 to 821 s each on 16 vCPUs (AMD EPYC, Intel Xeon)."]}